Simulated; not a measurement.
{"formula": "Sc6Ni2Ag", "space_group": "Immm", "property": "plasma frequency and Fermi velocity", "method": {"name": "r²SCAN", "program": "The DFT code and BoltzTraP2 26.3.1", "known_error": "In our tests on 28 metals, its plasma frequencies missed the measured ones by 13% in the median and were mostly too high, most of all in the magnets Fe and FeSn, at 1.7 and 2.6 times the measured."}, "notes": ["BoltzTraP2 interpolated the bands from 280 irreducible k-points. The sums over the Fermi surface are at 300 K, without spin–orbit coupling. The plasma frequency is Drude's, unscreened. All electrons are taken to have one mean free path λ, which isn't calculated. Correlations that make electrons heavier are left out."], "structure": {"cell": {"a": 8.557, "b": 8.985, "c": 9.298}, "sites": [["Sc", "8l", 0, 0.2951, 0.229], ["Sc", "8m", 0.2042, 0, 0.1736], ["Sc", "8n", 0.2969, 0.3144, 0], ["Ni", "4g", 0, 0.143, 0], ["Ni", "4i", 0, 0, 0.3676], ["Ag", "2b", 0, 0.5, 0.5], ["Ag", "2d", 0.5, 0, 0.5]], "relaxed_in": "r²SCAN", "starting_structure": "a calculated one from the Alexandria database"}, "values": {"plasma_frequency_eV": 1.54, "rms_fermi_velocity_1e5_m_per_s": 1.33, "resistivity_times_mean_free_path_1e-16_ohm_m2": 30.2, "lowest_plasma_frequency_eV": 1.31, "highest_plasma_frequency_eV": 1.9, "resistivity_times_mean_free_path_along_best_axis_1e-16_ohm_m2": 20.4, "resistivity_times_mean_free_path_along_worst_axis_1e-16_ohm_m2": 42.3}, "ground_state": {"method": "r²SCAN", "program": "dft", "energy_above_hull_meV_per_atom": 29, "magnetic_order": "none"}, "notes_on_the_results": {"notes": ["The plasma frequency is 1.90 eV along a, 1.32 along c and 1.31 along b, with a root mean square of 1.54. On their own k-mesh, these sums have 1.01 states per eV and atom at the Fermi level.", "The resistivity times λ is 20.4 × 10⁻¹⁶ Ω m² along a, 37.6 along c and 42.3 along b, with a harmonic mean of 30.2."]}, "run_times": {"this_property": ["r²SCAN single point with band energies, 5 runs (18 atoms, 5×5×5 k-mesh): from 20 s (bands at 46 k-points) to 46 s (bands at 125 k-points) on 16 vCPUs, summing to 2.4 min.", "BoltzTraP2, band interpolation and Boltzmann transport, 3 runs (18 atoms): from 5 s (12 bands, 46 irreducible k-points) to 7 s (12 bands, 280 irreducible k-points) on 4 vCPUs, summing to 18 s.", "Together these used 39 vCPU-minutes."]}}